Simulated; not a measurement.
{"formula": "ZrNiRhZn", "space_group": "F-43m", "property": "orbital make-up of the electronic states", "method": {"name": "r²SCAN, with Löwdin's projections of the states", "program": "our DFT code", "known_error": "In our tests on 61 crystals, our DFT code and VASP agreed within 0.05 eV on a centre and 1 point on a share nine times in ten, but another choice of orbitals often changes a share by 10 to 60% of itself, and typically moves a centre by 0.1 eV, or by 0.3 for an early metal's d and 0.7 for a metal's p."}, "notes": ["Our DFT code projects the states on free atoms' orbitals, made orthogonal by Löwdin's method, and our own script averages over energy, so counts and shares are approximate.", "A shell's centre is the mean energy of the middle 80% of its filled states, over all its element's atoms, and its marks are the means around their 10% and 90% points. Its count includes its share of the bonds, so a formally empty shell has one too.", "In our tests against measurement (in arXiv:1505.05245 and arXiv:2007.11150), r²SCAN put the d states of Zn and Cd 1.6 to 3.2 eV too high.", "Energies are from the Fermi level, and states are counted down to −12 eV, or −17 for Zr 4d and Zn 3d. A shell may have gaps between its marks, so its centre is a mean and needn't be a level. Weight in a distant band can pull a mark far out, and the centre too.", "Densities of states are of both spins, and are converged to about 5%, except beside narrow peaks and in dips. Those at the Fermi level are averaged over about 0.1 eV, so beside a steep edge they take in its tail.", "The rest of the states lies in shells that aren't named, such as most elements' outer s, or in no orbital, as between the atoms. Most metals' empty p shells aren't projected on, so their neighbours' counts and shares take in part of that weight."], "structure": {"cell": {"a": 6.177}, "sites": [["Zr", "4a", 0, 0, 0], ["Ni", "4c", 0.25, 0.25, 0.25], ["Rh", "4d", 0.75, 0.75, 0.75], ["Zn", "4b", 0.5, 0.5, 0.5]], "relaxed_in": "r²SCAN", "starting_structure": "a calculated one from the Open Quantum Materials Database"}, "values": {"filled_shells": {"Zr 4d": {"electrons_per_atom": 3.2, "centre_eV": -2.95, "lower_mark_eV": -5.6, "upper_mark_eV": -0.7}, "Ni 3d": {"electrons_per_atom": 8.9, "centre_eV": -2.11, "lower_mark_eV": -3.3, "upper_mark_eV": -1.2}, "Rh 4d": {"electrons_per_atom": 8.5, "centre_eV": -2.96, "lower_mark_eV": -4.7, "upper_mark_eV": -1.5}, "Zn 3d": {"electrons_per_atom": 10.0, "centre_eV": -7.24, "lower_mark_eV": -7.4, "upper_mark_eV": -6.9}}, "states_at_the_fermi_level_per_eV_per_atom": 0.7, "mean_states_per_eV_per_atom_in_ranges_from_the_fermi_level": {"−1.5 to 0 eV": 0.57, "−0.3 to 0 eV": 0.78, "0 to 0.3 eV": 0.66, "0 to 1.5 eV": 0.55}, "shares_at_the_fermi_level_percent": {"Ni 3d": 29, "Zr 4d": 25, "Rh 4d": 19, "the rest": 27}, "states_at_the_fermi_level_per_eV_per_atom_of_its_element": {"Zr 4d": 0.7, "Ni 3d": 0.82, "Rh 4d": 0.53, "Zn 3d": 0.011}}, "ground_state": {"method": "r²SCAN", "program": "our DFT code", "energy_above_hull_meV_per_atom": 79, "magnetic_order": "none"}, "notes_on_the_results": {"notes": ["Within 1.5 eV of the Fermi level the density of states, per eV and atom and averaged over about 0.1 eV, is highest (1.26) at the lower end of that range. Within 1.5 eV of the Fermi level it is lowest (0.15) at −0.55 eV."]}, "run_times": {"this_property": ["Our DFT code, r²SCAN single point with density of states (4 atoms, 10×10×10 k-mesh, 18×18×18 k-mesh for the density of states): 16 s on 4 vCPUs (Intel Xeon)."]}}